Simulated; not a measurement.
{"formula": "Y2O3", "space_group": "R-3c", "property": "phonon spectrum", "method": {"name": "harmonic phonons by finite displacements in r²SCAN", "program": "The DFT code for the forces and phonopy 4.13 for the interpolation, with our own scripts for the force constants and sums", "known_error": "In our tests of r²SCAN on insulators without moments, the highest optical frequency at Γ, without any longitudinal shift, was typically 1.3% from the measured one (91 crystals) and the entropy at 298 K 1.2% (62), with nine in ten within about 6 and 4%, but one soft polar mode was 30% too low."}, "notes": ["The force constants are from frozen waves at 8 distinct wavevectors, on a superlattice that is at least 16 Å across.", "The LO–TO splitting is from Born charges and ε∞ found by perturbation theory with r²SCAN.", "The optical frequencies at Γ are without the shift of the longitudinal modes.", "The sums over the modes are given whether or not the crystal survives to each temperature, and leave out anharmonicity and thermal expansion.", "An instability between the calculated wavevectors could be missed, as could a weak one to a uniform strain.", "The Debye temperature is that of a Debye spectrum with the same mean frequency, and can lie far from the usual one, which rests on the sound waves.", "The dispersion's lines are in the reciprocal axes of the conventional cell, and run from Γ up to the wave that doubles the primitive cell. A point with * is interpolated, which is least sure for the lowest branches, and can make a real mode imaginary. At ζ = 0 the longitudinal modes have their shift for that direction.", "Wavevectors q are in the reciprocal axes of the conventional cell.", "The remaining notes are on the crystal's structure and ground state.", "The gap in r²SCAN is typically 20 to 30% too narrow, by our tests."], "caution": "The crystal's structure or ground state is in some doubt; see the notes after the results.", "structure": {"cell": {"a": 5.784, "c": 15.079}, "sites": [["Y", "12c", 0, 0, 0.1417], ["O", "18e", 0.2926, 0, 0.25]], "relaxed_in": "r²SCAN", "starting_structure": "a calculated one from the Open Quantum Materials Database"}, "values": {"has_imaginary_modes": false, "highest_frequency_cm-1": 624, "optical_frequencies_at_gamma_cm-1": [153, 188, 188, 202, 207, 207, 245, 245, 264, 265, 270, 270, 288, 288, 323, 369, 369, 387, 387, 410, 424, 441, 441, 470, 470, 549, 585], "highest_longitudinal_frequency_at_gamma_cm-1": 624, "frequencies_at_zone_boundary_cm-1": {"q = (0, 1/2, 1)": [94, 109, 117, 121, 149, 160, 169, 179, 187, 216, 242, 248, 258, 274, 304, 311, 327, 334, 364, 381, 394, 396, 423, 425, 429, 441, 525, 553, 577, 593], "q = (1/2, 0, 1/2)": [98, 98, 110, 110, 138, 138, 212, 212, 230, 230, 243, 243, 251, 251, 281, 281, 341, 341, 375, 375, 393, 393, 408, 408, 447, 447, 545, 545, 594, 594], "q = (0, 0, 3/2)": [114, 114, 114, 114, 122, 122, 205, 205, 238, 238, 238, 238, 286, 286, 286, 286, 318, 318, 381, 381, 381, 381, 452, 452, 452, 452, 514, 514, 593, 593]}, "dispersion_cm-1": {"(ζ, 0, 0)": {"ζ = 0": [0, 0, 0, 153, 188, 188, 202, 207, 207, 245, 245, 264, 265, 270, 270, 288, 323, 336, 369, 387, 387, 410, 424, 436, 441, 470, 470, 549, 585, 624], "ζ = 3/4": [78, 90, 119, 128, 137, 158, 186, 203, 215, 226, 244, 249, 264, 270, 287, 307, 323, 336, 374, 377, 387, 396, 420, 436, 445, 449, 517, 540, 589, 593], "ζ = 3/2": [94, 109, 117, 121, 149, 160, 169, 179, 187, 216, 242, 248, 258, 274, 304, 311, 327, 334, 364, 381, 394, 396, 423, 425, 429, 441, 525, 553, 577, 593]}, "(ζ, ζ, 0)": {"ζ = 0": [0, 0, 0, 153, 188, 188, 202, 207, 207, 245, 245, 264, 265, 270, 270, 288, 323, 336, 369, 387, 387, 410, 424, 436, 441, 470, 470, 549, 585, 624], "ζ = 1/3*": [93, 103, 110, 117, 138, 146, 170, 190, 229, 230, 242, 243, 259, 273, 280, 307, 337, 343, 372, 378, 384, 391, 408, 414, 433, 444, 544, 551, 583, 595], "ζ = 1/2": [94, 109, 117, 121, 149, 160, 169, 179, 187, 216, 242, 248, 258, 274, 304, 311, 327, 334, 364, 381, 394, 396, 423, 425, 429, 441, 525, 553, 577, 593]}, "(0, 0, ζ)": {"ζ = 0": [0, 0, 0, 153, 188, 188, 202, 207, 207, 245, 245, 264, 270, 270, 288, 288, 323, 363, 369, 369, 387, 387, 424, 441, 441, 470, 470, 549, 585, 600], "ζ = 3/4*": [58, 58, 91, 140, 158, 158, 191, 227, 227, 241, 244, 244, 276, 276, 292, 292, 327, 330, 366, 366, 390, 390, 442, 442, 465, 465, 470, 538, 591, 594], "ζ = 3/2": [114, 114, 114, 114, 122, 122, 205, 205, 238, 238, 238, 238, 286, 286, 286, 286, 318, 318, 381, 381, 381, 381, 452, 452, 452, 452, 514, 514, 593, 593]}}, "density_of_states": {"bin_width_cm-1": 40, "percent_of_modes": [0, 2, 9, 8, 7, 9, 14, 6, 6, 13, 8, 5, 1, 5, 6, 1]}, "mean_frequency_cm-1": 311, "mean_frequency_by_element_cm-1": {"Y": 194, "O": 389}, "debye_temperature_of_the_mean_frequency_K": 596, "widest_gap_cm-1": 0, "zero_point_energy_meV_per_atom": 57.8, "vibrational_free_energy_meV_per_atom": {"50 K": 58, "100 K": 56, "200 K": 47, "298 K": 30, "600 K": -62, "1000 K": -239}, "vibrational_entropy_J_per_K_mol_atoms": {"50 K": 1.0, "100 K": 4.6, "200 K": 13.2, "298 K": 20.6, "600 K": 36.2, "1000 K": 48.5}, "isochoric_heat_capacity_J_per_K_mol_atoms": {"50 K": 2.6, "100 K": 8.3, "200 K": 16.6, "298 K": 20.3, "600 K": 23.6, "1000 K": 24.4}, "isochoric_specific_heat_at_298_K_J_per_g_K": 0.45, "mean_on_site_force_constant_N_per_m": {"Y": 241, "O": 156}, "rms_displacement_along_one_axis_at_298_K_Å": {"Y": 0.066, "O": 0.079}, "rms_displacement_along_one_axis_at_0_K_Å": {"Y": 0.035, "O": 0.056}, "rms_displacement_by_axis_at_298_K_Å": {"Y": {"c": 0.069, "perpendicular to c": 0.065}, "O": {"c": 0.083, "perpendicular to c": 0.077}}}, "measured": ["Measured on Y2O3 (cubic, Ia-3): Debye temperature 465 K (single crystal).", "Measured on Y2O3 (bixbyite, Ia-3): heat capacity 102 J/(mol K), or 20.5 J/(K·mol of atoms) (300 K).", "Measured on Y2O3 (Ia-3): heat capacity 99.27 J/(mol K).", "Measured on Y2O3 (Ia-3): heat capacity 102 J/(mol K) (298 K).", "Measured on Y2O3 (Ia-3): highest zone-centre phonon 592 cm⁻¹ (powder, Raman).", "Measured on Y2O3 (cubic, Ia-3): standard entropy 99 J/(mol K) (298 K).", "Measured on Y2O3 (phase not stated): standard entropy 23.69 cal/(mol K), or 19.82 J/(K·mol of atoms) (298.15 K, includes estimated entropy below lowest measured temperature, cryogenic calorimetry)."], "ground_state": {"method": "r²SCAN", "program": "dft", "energy_above_hull_meV_per_atom": 50, "magnetic_order": "none"}, "notes_on_the_results": {"notes": ["The zone's boundary is listed only where a wave doubles the cell. The softest mode there has 84% of its kinetic energy on Y and 16% on O. Y moves furthest.", "The spectrum has no gap wider than 6 cm⁻¹.", "The remaining notes are on the crystal's structure and ground state.", "The crystal lies 50 meV per atom above another structure of this formula, a measured one (COD 1513300) in space group Ia-3."]}, "run_times": {"this_property": ["r²SCAN single point, 26 runs: from 8 s (10 atoms, 4×4×4 k-mesh) to 23 s (20 atoms, 32 k-points) on 4 vCPUs (AMD EPYC), summing to 7.8 min.", "r²SCAN single point, 32 runs (40 atoms, 16 k-points): 11 to 16 s each on 16 vCPUs (AMD EPYC), summing to 6.9 min.", "r²SCAN DFPT permittivity and Born charges with their ground state (10 atoms, 4×4×4 k-mesh, further k-points of its own for the field's response): 16 s on 4 vCPUs (AMD EPYC).", "phonopy, phonon spectrum and thermal properties from given force constants (10 atoms): 4 s on 4 vCPUs (AMD EPYC).", "phonopy, phonon density of states from given force constants (10 atoms): 2 s on 4 vCPUs (AMD EPYC).", "phonopy, phonon dispersion from given force constants (10 atoms): 2 s on 4 vCPUs (Intel Xeon).", "Together these used 2.4 vCPU-hours."]}}